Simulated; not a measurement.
{"formula": "Ba2Zn4GaSi3", "space_group": "P-4m2", "property": "relaxed structure and formation energy", "method": {"name": "r²SCAN", "program": "dft", "known_error": "On alloys and other crystals with few anions or none in our tests, it missed measured formation enthalpies by 0.05 eV per atom and volumes by 1.5% on average. Its competing phases and elements may have used any of our builds. Put on one zero, their energies agreed within 0.13 meV per atom in nine of ten, but about one magnetic run in fifty ended in another state."}, "notes": ["A learned potential took the relaxation's first steps, and DFT finished it. No distortion of lower symmetry was looked for, except any that an order of spins or orbitals brings, so the crystal may be unstable against one.", "The hull is built from a list of measured and predicted phases of these elements, in the same method. Most of those were relaxed by a learned potential and then loosely by DFT, which in a few left the potential's cell as it was.", "The states at the Fermi level are averaged over about 0.1 eV.", "A label such as Zn1 counts that element's sites, in the structure's order.", "The formation energy is relative to bcc Ba, hcp Zn, α-Ga and diamond Si.", "Our list of phases has no other structure of this formula, so none was compared."], "structure": {"cell": {"a": 4.416, "c": 10.658}, "sites": [["Ba", "2g", 0, 0.5, 0.2448], ["Zn", "1a", 0, 0, 0], ["Zn", "1b", 0.5, 0.5, 0], ["Zn", "2g", 0, 0.5, 0.6319], ["Ga", "1c", 0.5, 0.5, 0.5], ["Si", "1d", 0, 0, 0.5], ["Si", "2g", 0, 0.5, 0.8725]], "relaxed_in": "r²SCAN", "before_relaxation": {"source": "a calculated one from the Alexandria database", "space_group": "P-4m2", "cell": {"a": 4.447, "c": 10.75}, "sites": [["Ba", "2g", 0, 0.5, 0.244], ["Zn", "1a", 0, 0, 0], ["Zn", "1b", 0.5, 0.5, 0], ["Zn", "2g", 0, 0.5, 0.6327], ["Ga", "1c", 0.5, 0.5, 0.5], ["Si", "1d", 0, 0, 0.5], ["Si", "2g", 0, 0.5, 0.8724]]}}, "values": {"formation_energy_eV_per_atom": -0.34, "energy_above_hull_meV_per_atom": 33, "cohesive_energy_eV_per_atom": 3.02, "band_gap_eV": 0.0, "states_at_fermi_level_per_eV_per_atom": 0.26, "unenhanced_sommerfeld_coefficient_mJ_per_K2_per_mol_of_atoms": 0.61, "density_g_per_cm3": 5.51, "volume_Å3_per_atom": 20.78, "magnetic_order": "none", "dimensions_of_bonding": 3, "is_polar": false, "nearest_neighbours_Å": {"Zn–Si": 2.56, "Zn–Ga": 2.62, "Ba–Si": 3.36}, "neighbours": {"Ba": "6 Si (4 at 3.36 and 2 at 3.50 Å), 8 Zn (4 at 3.39 and 4 at 3.42 Å) and 2 Ga at 3.50 Å [1 more Si at 3.97 Å]", "Zn1 and Zn2": "4 Si at 2.59 Å, 4 Zn at 3.12 Å and 4 Ba at 3.42 Å", "Zn3": "3 Si (1 at 2.56 and 2 at 2.62 Å), 2 Ga at 2.62 Å and 4 Ba at 3.39 Å", "Ga": "4 Zn at 2.62 Å, 4 Si at 3.12 Å and 4 Ba at 3.50 Å", "Si1": "4 Zn at 2.62 Å, 4 Ga at 3.12 Å and 4 Ba at 3.50 Å [distorted cuboctahedron]", "Si2": "5 Zn (1 at 2.56 and 4 at 2.59 Å) and 4 Ba at 3.36 Å [1 more Ba at 3.97 Å]"}, "lowest_mixture_of_other_formulas": [{"formula": "BaZn2Si2", "space_group": "I4/mmm", "share_of_atoms": 0.551, "formation_energy_eV_per_atom": -0.352, "structure_is_from": "the Materials Project"}, {"formula": "BaZn13", "space_group": "Fm-3c", "share_of_atoms": 0.165, "formation_energy_eV_per_atom": -0.216, "structure_is_from": "the Materials Project"}, {"formula": "Ba2ZnSi3", "space_group": "Fmmm", "share_of_atoms": 0.159, "formation_energy_eV_per_atom": -0.501, "structure_is_from": "Alexandria"}, {"formula": "BaGa4", "space_group": "I4/mmm", "share_of_atoms": 0.125, "formation_energy_eV_per_atom": -0.509, "structure_is_from": "the Materials Project"}], "energy_above_that_mixture_meV_per_atom": 33}, "notes_on_the_results": {"notes": ["No lower state came from starting with parallel spins."]}, "run_times": {"relaxation_and_ground_state": ["The learned potential PET-MAD, first guess at the structure, which DFT may not use (10 atoms): 12 s on 4 vCPUs (AMD EPYC).", "r²SCAN single point, 5 runs (10 atoms): from 10 s (144 k-points, light settings) to 17 s (144 k-points, spin-polarised, light settings) on 4 vCPUs (AMD EPYC), summing to 67 s.", "r²SCAN relaxation, 2 runs (10 atoms, 4 steps): 8 s (196 k-points) and 13 s (432 k-points) on 16 vCPUs (AMD EPYC).", "r²SCAN single point with band energies (10 atoms, 256 k-points, bands at 121 k-points): 8 s on 16 vCPUs (AMD EPYC).", "Together these used 13 vCPU-minutes."]}}